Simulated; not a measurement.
{"material": "amorphous SiO₂/largely crystalline HfO₂ with an oxide layer of Sm, at 10.9×10¹⁴ cations/cm²", "family": "thinner and thicker dipole layers between amorphous silica and largely crystalline hafnia", "design": {"dopant": "Sm", "codopant": null, "share": 50, "cations": 12}, "added_cations_1e14_per_cm2": {"Sm": 10.88}, "method": "Learned potentials made this structure. NEP89 quenched the two films, and PET-MAD relaxed them, and then, with every mass set to 25 u, melted the middle of the stack at 5000 K, held it at 3200 K for 4.5 ps, cooled it to 1400 K in 9 ps and then to 100 K, and relaxed it. r²SCAN in our DFT code at 500 eV (PAW, Γ point, dipole correction) then relaxed it for up to 12 steps, towards 0.12 eV/Å. Atoms tagged 0 stayed where the potentials put them, and those tagged 2 moved as one body. The undoped stacks' and crystalline oxides' values were calculated beforehand in our DFT code, with the same PAW files. A threshold shift is the vacuum step of a blank, which is the same stack with a layer of HfO₂, less this stack's. The learned potential is poor for open 4f shells, so it melted Y in place of Sm, and only the DFT relaxation tells the two apart. There Sm is trivalent, with its 4f electrons held in the core, so their levels are left out of the gap. The blank's layer has as many cations as this one. What HSE06 adds to the blank is taken from a blank with eight. No cell was tested for whether bonds still join the silica to the hafnia.", "check_against_measurements": "At this dose the method failed its check. With La, Al and Y, mean shifts from the blank were 0.37 V off, where predicting no shift gives 0.29, though the three came out in the measured order. From the stack with no layer, which wasn't the check's zero, they were 0.20 V off. The measured values were interpolated or scaled from other doses, and the other elements and quantities are unchecked at this one. No measured shift was compared for Sm.", "limits": "There is no silicon channel, gate metal or fixed charge, and the layer was put at the interface by hand. The potentials have no explicit long-range electrostatics. PET-MAD's energies favour large dipoles more than r²SCAN's do, so it probably exaggerates differences between layers. The slab's free faces can set its gap. The melt's height is fixed by an assumed volume for each oxide, which the added thickness mostly repeats.", "note": "This is one small glass. Its step scatters from glass to glass by 0.6 to 1.2 V, depending on the layer, so only the mean of many is a prediction. A state's shares are as our DFT code divides it among the atoms, and another division would give other shares.", "caution": "Some of these results are doubtful; see the notes after them.", "zero_of_the_shifts": "The blank only adds HfO₂ to HfO₂, which should shift nothing, yet its vacuum step lies 0.41 ± 0.05 V from that of the stack with no layer, for an unknown cause. So the zero of these shifts is unsure by about that much, and those from the blank were mostly more negative than the measured ones.", "threshold_shift_of_all_cells_V": {"mean": -0.687, "standard_error": 0.083, "cells": 125, "mean_from_the_stack_with_no_layer": -0.275}, "r2SCAN": {"vacuum_step_hafnia_less_silica_eV": -1.125, "slab_gap_eV": 4.394, "highest_filled_state_shares": {"Si": 0.01, "O": 0.95, "Hf": 0.02, "Sm": 0.02}, "lowest_empty_state_shares": {"Si": 0.0, "O": 0.45, "Hf": 0.53, "Sm": 0.02}, "threshold_shift_V": -0.328, "largest_force_left_eV_per_angstrom": 0.29, "dopants": {"Sm": {"effective_coordination_number": 5.63, "oxygen_bond_angstrom": 2.348, "share_of_its_oxygens_on_Si": 0.42, "share_of_its_oxygens_on_Hf": 0.42}}, "Si_O_Si_bridges": 42, "oxygens_on_one_Si": 12, "O_O_bonds": 0}, "structure_from_the_learned_potentials": {"cell_angstrom": [10.5, 10.5, 31.0], "elements": "Si O Si O O O O O O Si O O Si O O O Si O O O Si O O O Si O O O O O Si O Si Si Si Si Si Si O O O O O Si Si O O O Si O O Si O Si Si O O Si O Si O O O O Si O O O O O Si O O O O Hf O O O O Hf O O Hf O Hf Hf O O O O O Hf O Hf O Hf O Hf Hf Hf O Hf O Hf O Hf O Hf O O Hf O O Hf O Hf O O O O O O Hf Hf Hf Hf O O O O Hf O O O O O O O O O Hf O O O O Sm O O O Sm O O O O Sm Sm Sm O Sm O O O Sm Sm O Sm O O Sm O Sm Sm O", "tags": "110101100111101110000000111110101111000111001001001010011001101110010001122221121222121211112112111212122211222112112211121112211222222211112212111111111111111111111111111111", "positions_angstrom": [[4.952, 3.889, 14.789], [10.09, 2.718, 12.059], [9.562, 9.841, 6.724], [10.019, 8.463, 12.164], [8.583, 8.67, 6.116], [1.634, 6.404, 14.138], [1.521, 4.313, 12.424], [3.155, 3.699, 8.279], [9.185, 4.072, 6.019], [3.2, 6.803, 11.142], [3.458, 0.337, 10.155], [10.093, 0.393, 11.272], [7.814, 8.286, 9.899], [2.905, 9.26, 8.011], [6.755, 9.134, 10.733], [5.904, 3.351, 10.342], [2.802, 9.44, 9.624], [1.441, 1.63, 7.714], [7.373, 2.01, 6.198], [2.531, 6.176, 7.729], [7.741, 3.559, 6.65], [5.068, 5.57, 8.009], [2.299, 7.861, 5.788], [6.284, 1.317, 8.47], [1.156, 2.961, 11.624], [1.266, 3.043, 10.012], [9.288, 8.95, 9.694], [3.634, 8.218, 10.375], [8.719, 2.497, 14.88], [8.574, 0.166, 7.741], [8.095, 1.081, 14.352], [7.752, 3.458, 8.306], [3.569, 0.957, 11.676], [6.959, 2.533, 9.388], [5.754, 3.204, 12.01], [9.018, 1.566, 11.583], [7.122, 0.737, 7.214], [2.515, 6.272, 6.111], [0.587, 4.054, 7.734], [2.244, 1.822, 12.037], [4.772, 3.96, 13.145], [3.552, 5.585, 10.14], [2.121, 0.061, 5.81], [1.067, 1.28, 6.146], [8.953, 7.213, 12.333], [4.037, 5.784, 5.634], [10.129, 0.573, 5.811], [1.312, 9.291, 10.215], [3.575, 5.255, 8.563], [0.416, 9.106, 7.236], [7.196, 3.586, 12.572], [7.108, 8.424, 6.815], [9.901, 5.88, 12.692], [5.492, 5.781, 6.448], [1.964, 9.177, 6.685], [7.985, 1.092, 12.726], [6.656, 0.605, 15.008], [1.657, 3.068, 8.451], [7.347, 8.009, 8.374], [1.079, 5.842, 12.77], [8.178, 6.994, 10.903], [6.373, 9.893, 6.655], [4.971, 1.732, 11.988], [1.63, 6.722, 11.495], [10.328, 9.378, 10.825], [0.985, 2.749, 5.436], [1.237, 5.369, 5.563], [8.151, 1.918, 10.291], [6.233, 7.219, 6.182], [6.572, 4.59, 6.122], [0.334, 4.105, 6.134], [9.094, 10.343, 14.64], [5.288, 8.64, 14.427], [2.419, 8.063, 23.743], [0.656, 3.13, 25.558], [4.168, 6.95, 24.03], [5.913, 5.543, 23.544], [0.628, 1.567, 21.837], [4.196, 1.128, 21.747], [7.672, 0.323, 25.495], [6.081, 10.386, 21.369], [4.164, 3.134, 25.556], [0.662, 0.321, 25.501], [4.162, 1.699, 24.032], [9.756, 6.576, 19.683], [0.668, 6.947, 24.036], [9.524, 5.58, 21.356], [7.66, 3.133, 25.554], [9.23, 8.694, 16.58], [0.698, 8.193, 18.065], [9.483, 9.298, 19.732], [7.3, 3.326, 18.101], [9.41, 4.282, 25.131], [7.169, 6.866, 17.24], [5.78, 5.595, 21.319], [2.406, 0.286, 23.546], [9.348, 10.485, 21.436], [0.63, 6.825, 21.922], [7.675, 2.548, 20.018], [2.41, 4.282, 25.131], [2.219, 0.34, 21.381], [5.912, 2.814, 23.736], [0.73, 8.105, 20.134], [4.16, 5.574, 25.498], [0.658, 1.696, 24.029], [4.174, 8.382, 25.558], [9.674, 10.09, 17.921], [7.649, 6.281, 21.807], [5.913, 4.284, 25.125], [7.667, 8.382, 25.556], [5.918, 8.066, 23.735], [5.841, 7.992, 18.441], [0.926, 4.398, 21.167], [9.411, 5.542, 23.551], [2.472, 5.744, 21.392], [9.122, 3.894, 20.333], [9.421, 9.535, 25.127], [9.421, 8.064, 23.743], [6.218, 3.65, 20.836], [2.271, 9.628, 19.837], [5.404, 9.032, 20.118], [0.672, 8.379, 25.564], [4.443, 3.113, 18.233], [4.395, 2.642, 20.167], [0.515, 2.808, 20.065], [7.663, 1.698, 24.025], [5.921, 9.532, 25.126], [0.686, 3.117, 18.076], [6.492, 9.534, 17.354], [5.915, 0.29, 23.544], [7.659, 5.575, 25.503], [7.668, 6.95, 24.031], [4.164, 0.323, 25.5], [2.409, 2.81, 23.746], [9.416, 0.289, 23.54], [2.404, 5.538, 23.548], [2.294, 6.865, 19.842], [9.484, 1.379, 19.803], [4.219, 6.743, 21.96], [7.716, 9.401, 21.721], [0.662, 5.571, 25.508], [2.419, 9.532, 25.132], [7.692, 1.466, 21.818], [9.41, 2.817, 23.738], [7.936, 7.283, 13.587], [2.145, 1.267, 15.035], [9.438, 6.73, 17.491], [9.294, 5.026, 16.122], [2.56, 8.977, 15.437], [0.883, 0.315, 17.185], [9.252, 3.034, 16.974], [6.468, 4.316, 15.296], [2.423, 1.932, 19.943], [6.039, 1.236, 19.694], [3.705, 10.183, 12.677], [4.133, 0.202, 14.86], [6.107, 1.22, 17.307], [2.582, 2.1, 17.035], [3.948, 0.39, 17.161], [3.591, 7.092, 14.867], [3.859, 4.338, 21.019], [4.126, 5.042, 15.621], [8.389, 1.004, 17.382], [7.363, 8.818, 15.423], [2.696, 9.053, 17.736], [0.629, 9.506, 21.723], [0.784, 10.172, 15.028], [4.282, 7.549, 17.329], [4.094, 6.89, 12.489], [8.298, 4.619, 14.123], [4.6, 2.439, 15.462], [5.809, 4.939, 17.445], [5.32, 8.694, 12.23], [5.796, 6.104, 19.402]]}, "structure_after_r2SCAN": {"cell_angstrom": [10.5, 10.5, 31.0], "elements": "Si O Si O O O O O O Si O O Si O O O Si O O O Si O O O Si O O O O O Si O Si Si Si Si Si Si O O O O O Si Si O O O Si O O Si O Si Si O O Si O Si O O O O Si O O O O O Si O O O O Hf O O O O Hf O O Hf O Hf Hf O O O O O Hf O Hf O Hf O Hf Hf Hf O Hf O Hf O Hf O Hf O O Hf O O Hf O Hf O O O O O O Hf Hf Hf Hf O O O O Hf O O O O O O O O O Hf O O O O Sm O O O Sm O O O O Sm Sm Sm O Sm O O O Sm Sm O Sm O O Sm O Sm Sm O", "tags": "110101100111101110000000111110101111000111001001001010011001101110010001122221121222121211112112111212122211222112112211121112211222222211112212111111111111111111111111111111", "positions_angstrom": [[5.078, 3.704, 14.735], [10.163, 2.578, 12.047], [9.562, 9.841, 6.724], [10.077, 8.394, 12.048], [8.583, 8.67, 6.116], [1.661, 6.322, 14.116], [1.579, 4.2, 12.443], [3.155, 3.699, 8.279], [9.185, 4.072, 6.019], [3.282, 6.722, 11.112], [3.582, 0.228, 10.153], [10.173, 0.33, 11.012], [7.97, 8.253, 9.829], [2.905, 9.26, 8.011], [7.064, 9.219, 10.701], [5.905, 3.266, 10.355], [2.911, 9.352, 9.62], [1.441, 1.63, 7.714], [7.373, 2.01, 6.198], [2.531, 6.176, 7.729], [7.741, 3.559, 6.65], [5.068, 5.57, 8.009], [2.299, 7.861, 5.788], [6.284, 1.317, 8.47], [1.231, 2.851, 11.618], [1.292, 3.018, 10.014], [9.482, 8.765, 9.534], [3.754, 8.091, 10.292], [8.767, 2.239, 14.796], [8.574, 0.166, 7.741], [8.271, 0.818, 14.185], [7.752, 3.458, 8.306], [3.636, 0.785, 11.699], [6.979, 2.512, 9.38], [5.783, 3.034, 12.003], [9.101, 1.455, 11.459], [7.122, 0.737, 7.214], [2.515, 6.272, 6.111], [0.587, 4.054, 7.734], [2.312, 1.691, 11.984], [4.801, 3.815, 13.111], [3.58, 5.48, 10.141], [2.121, 0.061, 5.81], [1.067, 1.28, 6.146], [9.04, 7.128, 12.212], [4.037, 5.784, 5.634], [10.129, 0.573, 5.811], [1.455, 9.175, 10.256], [3.575, 5.255, 8.563], [0.416, 9.106, 7.236], [7.232, 3.325, 12.57], [7.108, 8.424, 6.815], [9.991, 5.803, 12.565], [5.492, 5.781, 6.448], [1.964, 9.177, 6.685], [8.109, 0.874, 12.572], [6.872, 0.284, 14.834], [1.657, 3.068, 8.451], [7.347, 8.009, 8.374], [1.153, 5.749, 12.728], [8.232, 6.916, 10.8], [6.373, 9.893, 6.655], [5.037, 1.555, 12.01], [1.72, 6.652, 11.485], [10.432, 9.285, 10.71], [0.985, 2.749, 5.436], [1.237, 5.369, 5.563], [8.223, 1.921, 10.219], [6.233, 7.219, 6.182], [6.572, 4.59, 6.122], [0.334, 4.105, 6.134], [9.341, 10.141, 14.427], [5.512, 8.32, 14.353], [2.747, 7.864, 23.653], [0.984, 2.93, 25.468], [4.496, 6.75, 23.939], [6.241, 5.344, 23.454], [0.883, 1.418, 21.756], [4.519, 0.968, 21.698], [8.0, 0.124, 25.405], [6.392, 10.198, 21.277], [4.492, 2.934, 25.466], [0.99, 0.121, 25.41], [4.489, 1.499, 23.941], [10.153, 6.448, 19.573], [0.996, 6.747, 23.946], [9.861, 5.465, 21.254], [7.987, 2.933, 25.464], [9.806, 8.473, 16.33], [1.15, 8.276, 18.013], [9.828, 9.159, 19.66], [7.646, 3.0, 18.016], [9.738, 4.083, 25.041], [7.767, 6.814, 17.2], [6.126, 5.388, 21.283], [2.734, 0.087, 23.456], [9.663, 10.362, 21.323], [0.985, 6.704, 21.826], [7.979, 2.404, 19.957], [2.738, 4.082, 25.041], [2.527, 0.224, 21.335], [6.239, 2.615, 23.646], [1.074, 8.013, 20.082], [4.488, 5.374, 25.407], [0.986, 1.497, 23.939], [4.502, 8.182, 25.468], [10.049, 9.836, 17.791], [7.987, 6.141, 21.75], [6.241, 4.084, 25.035], [7.995, 8.183, 25.466], [6.246, 7.867, 23.644], [6.384, 7.724, 18.397], [1.245, 4.291, 21.09], [9.739, 5.343, 23.46], [2.81, 5.62, 21.275], [9.405, 3.756, 20.332], [9.749, 9.335, 25.037], [9.749, 7.865, 23.652], [6.507, 3.45, 20.816], [2.685, 9.452, 19.891], [5.765, 8.839, 19.975], [1.0, 8.18, 25.473], [4.759, 2.935, 18.196], [4.69, 2.463, 20.12], [0.824, 2.709, 19.994], [7.991, 1.499, 23.935], [6.248, 9.332, 25.036], [1.043, 3.182, 18.098], [6.35, 9.253, 17.147], [6.243, 0.09, 23.454], [7.987, 5.376, 25.413], [7.995, 6.75, 23.94], [4.492, 0.124, 25.409], [2.737, 2.611, 23.656], [9.744, 0.09, 23.449], [2.732, 5.339, 23.458], [2.638, 6.734, 19.696], [9.789, 1.283, 19.613], [4.559, 6.579, 21.863], [8.042, 9.246, 21.586], [0.99, 5.372, 25.418], [2.747, 9.332, 25.041], [8.027, 1.284, 21.73], [9.738, 2.617, 23.648], [8.015, 7.186, 13.444], [2.466, 1.014, 14.87], [10.016, 6.424, 17.296], [9.638, 4.632, 16.008], [2.918, 8.672, 15.57], [0.81, 0.614, 16.928], [9.648, 2.536, 16.904], [6.496, 4.481, 15.141], [2.716, 1.795, 19.93], [6.331, 1.061, 19.661], [3.776, 9.968, 12.64], [4.451, -0.103, 14.865], [6.319, 1.059, 17.246], [2.833, 2.126, 16.821], [4.057, 0.302, 17.201], [3.816, 6.76, 14.792], [4.171, 4.212, 20.87], [4.014, 4.569, 15.65], [8.53, 0.453, 17.251], [7.686, 8.589, 15.372], [3.38, 8.708, 17.876], [0.931, 9.379, 21.659], [1.055, 9.861, 14.932], [4.848, 6.923, 17.361], [4.211, 6.726, 12.419], [8.498, 4.402, 14.043], [5.037, 2.212, 15.392], [5.947, 4.761, 17.425], [5.582, 8.522, 12.158], [6.35, 5.893, 19.397]]}, "notes_on_the_results": {"known_limit": "Where our DFT code holds a lanthanide's 4f shell in the core, it uses pslibrary's PAW files with an added f projector. That projector was set by agreement with VASP, so a repeat in VASP isn't wholly independent. "}, "run_times": ["melt and quench of 2 cells with the learned potential PET-MAD, 64 runs (174 atoms): 2,109 to 6,602 s each on 4 vCPUs (AMD EPYC, Intel Xeon).", "r²SCAN relaxation in our DFT code, 126 runs (174 atoms): 210 to 1,578 s each on 16 vCPUs (AMD EPYC, Intel Xeon).", "HSE06 single point in our DFT code, 4 runs (174 atoms): 785 to 1,140 s each on 16 vCPUs (AMD EPYC, Intel Xeon)."]}